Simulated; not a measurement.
{"formula": "As2S3", "space_group": "P2_1/c", "property": "point defect", "of": {"defect": "interstitial S"}, "method": {"name": "r²SCAN+rVV10 supercell at one k-point, searched from several starting structures in PBEsol, corrected for its size, and set against HSE06's band edges", "program": "VASP 6.6.1, with our DFT code for the band edges and the permittivity, and pydefect 0.10.1 for the correction", "known_error": "This sort of defect wasn't checked systematically, but donors' levels deeper than 0.1 eV were 0.4 eV from measured ones on average, and anion vacancies' 0.6 eV; formation energies were 0.5 eV off for Schottky and Frenkel pairs, nearly all in halides, and a like calculation of neutral oxygen vacancies was 0.8 eV off."}, "notes": ["Charges from +2 to −2 were calculated, in a supercell of 60 atoms whose images lie 9.6 Å apart. There, at one mean-value k-point, away from Γ, VASP relaxed 19 defect structures with PBEsol, and then, with r²SCAN+rVV10, the best at each charge that the defect held. A relaxation stops, often at its first step in the second functional, once it is predicted to gain under 4 meV more in the first or 8 meV in the second, and that gain is counted. One that runs out of steps may have up to 50 meV left. The size correction (after Kumagai and Oba) uses a static permittivity of 5.7 to 12.7 by axis.", "Each charge's spin was chosen in PBEsol, at a k-point that splits degenerate levels, so a higher one may be the true one. Only its likeliest places were calculated, so a lower one may have been missed. Only the nearest neighbours are listed, so longer bonds may be left out. HSE06 often makes so wide a gap too narrow, by a few tenths of an eV or, in the widest, by over 2 eV, so levels may lie further from one edge or both than is given, and one just inside the true gap may be missed. The edges' error also passes into the formation energies of charged states, and of those with a shallow or localised carrier.", "The remaining notes are on the crystal's structure and ground state.", "The gap in r²SCAN+rVV10 is typically 20 to 30% too narrow, by our tests."], "values": {"host_band_gap_eV": 2.72, "stable_charges": [2, 0, -2], "transition_levels": [{"charges": "+2/0", "above_valence_band_eV": 0.56, "below_conduction_band_eV": 2.16}, {"charges": "0/-2", "above_valence_band_eV": 2.04, "below_conduction_band_eV": 0.68}], "formation_energy_with_fermi_level_at_valence_band_top_eV": {"+2": -0.09, "+1": 0.6, "0": 1.04, "-1": 3.77, "-2": 5.12}, "formation_energy_with_fermi_level_in_mid_gap_eV": 1.04, "growth_for_these_energies": {"favours_the_defect": "most", "chemical_potentials_from_elements_at_0_K_eV": {"S": 0.0}, "in_equilibrium_with": ["elemental S"]}, "opposite_growth": {"chemical_potentials_from_elements_at_0_K_eV": {"S": -0.21}, "in_equilibrium_with": ["solid As₄S₄ from the Materials Project"], "adds_to_formation_energy_eV": 0.21}, "capture_of_a_carrier": {"charge_before": 2, "captures": "electron", "zero_phonon_line_eV": 2.03, "relaxation_energy_eV": 0.95, "mean_phonon_energy_meV": null, "huang_rhys_factor": null, "classical_barrier_to_nonradiative_capture_eV": null, "emission_peak_if_radiative_eV": 1.09, "emission_width_at_300_K_eV": 0.53}}, "structure": {"cell": {"a": 4.28, "b": 9.634, "c": 12.196, "beta": 110.07}, "sites": [["As", "4e", 0.0992, 0.3075, 0.2342], ["As", "4e", 0.3762, 0.179, 0.0129], ["S", "4e", 0.0569, 0.7061, 0.1224], ["S", "4e", 0.1672, 0.1028, 0.1517], ["S", "4e", 0.3865, 0.6222, 0.9007]], "relaxed_in": "r²SCAN+rVV10", "starting_structure": "a measured one from the Crystallography Open Database"}, "ground_state": {"method": "r²SCAN+rVV10", "program": "our DFT code", "energy_above_hull_meV_per_atom": 0, "magnetic_order": "none"}, "notes_on_the_results": {"notes": ["Aligned by the mean electrostatic potential, HSE06's valence-band top lies 0.35 eV below r²SCAN+rVV10's, and its conduction-band bottom 0.29 eV above r²SCAN+rVV10's, whose gap is 2.09 eV with the supercell's settings. Unless it is said below, a deep level stays put while those edges move, so its depth changes by that edge's shift.", "The level (+2/0) takes more than one electron at once (negative U), and there the charge +1 lies 0.12 eV higher. The level (0/−2) takes more than one electron at once (negative U), and there the charge −1 lies 0.70 eV higher.", "At a charge of −2, it has 2 As at 2.21 to 2.33 Å, and one As atom has moved 1.3 Å away from it. At a charge of 0, it has 1 S at 2.00 Å and 1 As at 2.25 Å, and 2 S atoms have moved 0.6 to 0.8 Å away from it. At a charge of +2, it has 2 S at 2.04 to 2.09 Å.", "At a charge of +2 the defect can capture an electron from the conduction-band bottom, which frees 2.03 eV. The atoms then rearrange, by 18.7 amu^½ Å in mass-weighted distance, and give 0.95 eV to phonons, so the emission peaks at 1.09 eV. Of that relaxation, 0.05 eV is the correction for the cell's size, mostly for the ions' polarisation beyond it. The motion and its forces are only those within the cell. An atom moves by 1.5 Å or more, so that distance is too long if a like site lies nearer. By the forces that set off that motion, the phonons' mean energy is 16 meV, and so the Huang–Rhys factor is 60. That makes the band 0.29 eV wide at half its height in the cold, and 0.53 eV at 300 K. The two states' parabolas cross 0.31 eV up, which is the classical barrier to capture without light. Any error in HSE06's gap passes into these energies. This capture is at the level (+2/+1), 0.69 eV above the valence-band top and 2.03 eV below the conduction-band bottom. That isn't among the levels above, since the state at a charge of +1 misses being stable by 0.12 eV where it comes nearest. In that state, with one unpaired electron and 49% of the atoms' spin on two S, it has 1 S at 1.97 Å and 1 As at 2.35 Å, and one S atom has moved 0.8 Å away from it. One pair of parabolas doesn't describe so long a move, so the phonons' energy, the Huang–Rhys factor and the barrier can't be trusted. In our tests in GaN, this method's emission peaks were 0.15 to 0.9 eV too low.", "With the Fermi level less than 0.04 eV above the valence-band top, or less than 0.16 eV below the conduction-band bottom, its energy is below zero, so it would form until it had pushed the Fermi level back."]}, "run_times": {"this_property": ["Our DFT code, r²SCAN single point (20 atoms, 20 k-points): 9 s on 4 vCPUs (AMD EPYC).", "Our DFT code, r²SCAN single point (20 atoms, 84 k-points): 10 s on 16 vCPUs (AMD EPYC).", "Our DFT code, r²SCAN single point with band energies, 4 runs (20 atoms): from 6 s (20 k-points, bands at 37 k-points) to 14 s (20 k-points, bands at 72 k-points) on 16 vCPUs (AMD EPYC), summing to 38 s.", "Our DFT code, HSE06 single point with band energies (20 atoms, 24 k-points, bands at 1 k-point): 3.0 min on 16 vCPUs (AMD EPYC).", "Our DFT code, r²SCAN DFPT Γ-point phonons, permittivity and Born charges with their ground state (20 atoms, 45 k-points, 45-point k-mesh for the density and further k-points of its own for the field's response): 2.1 min on 16 vCPUs (AMD EPYC).", "pydefect, finite-size charge corrections, 19 runs: 2 to 3 s each on 4 vCPUs (AMD EPYC), summing to 49 s.", "Its runs, timed or not, include those on the perfect crystal, and any on an element, but not those behind its hull of competing phases."]}}